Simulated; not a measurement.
{"formula": "Cr4RuRh", "space_group": "F-43m", "property": "altermagnetism and spin splitting", "method": {"name": "r²SCAN", "program": "The DFT code and BoltzTraP2 26.3.1", "known_error": "Its classing of a given order agreed with a second analysis for all 137 antiferromagnets in our tests, and r²SCAN overstated the largest splitting by 40% in the one metal that we set against photoemission (Yang et al., arXiv:2405.12575)."}, "notes": ["The remaining notes are on the crystal's structure and ground state.", "r²SCAN puts the magnetic metals Cr, Fe and Co too low in energy beside many of their compounds, so one that has been made can seem unstable, most of all where that element is among its competing phases."], "caution": "The crystal's structure or ground state is in some doubt; see the notes after the results.", "values": {"is_altermagnet": true, "largest_spin_moment_within_a_sphere_μB": 0.25, "wave_type": "d", "mean_splitting_in_the_top_1_eV_of_filled_states_eV": 0.085, "mean_splitting_in_the_bottom_1_eV_of_empty_states_eV": 0.049, "largest_splitting_in_those_filled_states_eV": 0.399, "largest_spin_polarisation_of_a_current_percent": 10, "is_clearly_below_other_sorts_of_order": false, "best_other_order_less_best_altermagnet_meV_per_magnetic_atom": 0.2}, "structure": {"cell": {"a": 6.626}, "sites": [["Cr", "16e", 0.6253, 0.6253, 0.6253], ["Ru", "4a", 0, 0, 0], ["Rh", "4c", 0.25, 0.25, 0.25]], "relaxed_in": "r²SCAN", "starting_structure": "a calculated one from the Alexandria database"}, "ground_state": {"method": "r²SCAN", "program": "dft", "energy_above_hull_meV_per_atom": 224, "magnetic_order": "antiferromagnetic", "kind_of_order_is_decided_in_this_method": false}, "notes_on_the_results": {"notes": ["In the calculated order, spins are opposed in 2/3 of the Cr–Cr pairs at 2.34 Å. The real crystal's pattern can be another.", "It is an altermagnet, of d-wave type. No translation or inversion takes one spin's atoms to the other's, but a fourfold rotoinversion does. So the two spins' bands are split, with a sign that changes across two surfaces through Γ. Of the orders that were searched, the best that isn't an altermagnet lies within 4 meV per Cr of it, which is too close to rank. An order that alternates from cell to cell is no altermagnet. For each of the 3 distinct ways to double the cell, the one that is most like this order was also run, with no atom moved from this order's own relaxed structure. The lowest of those, which alternates across the (100) planes, lies within 4 meV per Cr of it, which is too close to rank. Its moments died away in that run. Of the others, 1 couldn't be compared, since it turned into an altermagnet as the electrons converged. The energy that is given for the best other order counts the lowest of the doubled cells too.", "The splittings leave out spin–orbit coupling, and are between each band and the same band of the other spin at its k-point. A mean splitting is over a mesh of 1,009 k-points that is skewed to keep off the planes where symmetry allows no splitting. The largest splitting found in the top 1 eV of the filled states is 0.40 eV, between −0.36 and +0.04 eV from the Fermi level, at a point near k = (0.64, 0.36, 0.36). Bands are paired in order of energy, which understates a splitting where they cross. By BoltzTraP2, at 300 K and with one relaxation time for both spins, a current is polarised by up to 10%, one way along [0 1 1] and the other way along [0 1 −1]. Here k is in the reciprocal axes of the conventional cell.", "The remaining notes are on the crystal's structure and ground state.", "The magnetic order is undecided, since the lowest states are too close to rank with confidence. DFT often gives a metal weak moments that the real one lacks, so this one's may not be real."]}, "run_times": {"this_property": ["r²SCAN single point with band energies (6 atoms, 11×11×11 k-mesh, bands at 504 k-points, spin-polarised): 35 s on 16 vCPUs (AMD EPYC).", "BoltzTraP2, band interpolation and Boltzmann transport for one spin (6 atoms, 6 bands, 428 irreducible k-points): 3 s on 16 vCPUs (Intel Xeon).", "r²SCAN single point, 5 runs (spin-polarised): from 21 s (6 atoms, 8×8×8 k-mesh) to 59 s (12 atoms, 256 k-points) on 4 vCPUs (AMD EPYC), summing to 4.0 min.", "r²SCAN single point (12 atoms, 256 k-points, spin-polarised): 1.8 min on 16 vCPUs (AMD EPYC).", "Together these used 54 vCPU-minutes."]}}